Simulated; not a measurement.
{"formula": "KCeCu2F8", "space_group": "I422", "property": "band gap", "method": {"name": "HSE06, without phonons or spin–orbit coupling", "program": "dft", "known_error": "In our tests on 44 magnetic insulators of 3d metals, HSE06 missed the measured gap, mostly an edge of absorption, by 0.7 eV on average, and was usually too wide."}, "notes": ["The least direct gap is taken within one spin.", "Coordinates of k are in the reciprocal axes of the conventional cell.", "The remaining notes are on the crystal's structure and ground state.", "r²SCAN+U can choose the wrong magnetic order, or give one to a crystal that really has none."], "caution": "The crystal's structure or ground state is in some doubt; see the notes after the results.", "structure": {"cell": {"a": 5.736, "c": 10.542}, "sites": [["K", "2a", 0, 0, 0], ["Ce", "2b", 0, 0, 0.5], ["Cu", "4d", 0, 0.5, 0.25], ["F", "16k", 0.1477, 0.3121, 0.6254]], "relaxed_in": "r²SCAN+U (U = 1 eV on Ce)", "starting_structure": "a calculated one, made by putting other elements into a structure from the Materials Project or the Crystallography Open Database and relaxing it with the learned potential PET-OMat"}, "values": {"band_gap_eV": 1.91, "gap_type": "indirect, but nearly direct", "valence_top_at": "zone-boundary point k = (0, 0, 1)", "conduction_bottom_at": "zone-boundary point k = (0.5, 0.5, 0)", "least_direct_gap_eV": 1.93, "least_direct_gap_at": "zone-boundary point k = (0.5, 0.5, 0)", "sizes_of_the_largest_moments_within_atomic_spheres_μB": {"Ce": 0.93, "Cu": 0.81}}, "ground_state": {"method": "r²SCAN+U", "program": "dft", "energy_above_hull_meV_per_atom": 24, "band_gap_eV": 0.08, "magnetic_order": "ferrimagnetic", "kind_of_order_is_decided_in_this_method": false}, "notes_on_the_results": {"notes": ["Both edges belong to the minority spin.", "The remaining notes are on the crystal's structure and ground state.", "The magnetic order is undecided, since the lowest states are too close to rank with confidence.", "An order of the f orbitals shifts atoms by up to 0.02 Å, which is averaged out in the structure that is given."]}, "run_times": {"this_property": ["HSE06 single point with band energies, with its SCF unconverged, 2 runs (12 atoms, 48 k-points, bands at 4 k-points, spin-polarised): 41 s to 2.6 min each on 16 vCPUs.", "PBEsol+U single point, 2 runs (12 atoms, 16 k-points, spin-polarised): 10 to 64 s each on 4 vCPUs.", "PBEsol+U search for the lowest filling of the orbitals (12 atoms, 16 k-points, spin-polarised, light settings): 81 s on 4 vCPUs (AMD EPYC).", "HSE06 single point with band energies, 2 runs (12 atoms, 48 k-points, spin-polarised): 2.8 min (bands at 7 k-points) and 3.7 min (bands at 4 k-points) on 16 vCPUs (AMD EPYC).", "Together these used 2.8 vCPU-hours."]}}